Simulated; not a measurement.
{"formula": "Ti13O22", "space_group": "P-1", "property": "magnetic ground state among collinear orders", "method": {"name": "r²SCAN+U (U = 1.4 eV on Ti)", "program": "dft", "known_error": "On oxides and halides with a U in our tests, it told rightly whether a magnet has a net moment or is an antiferromagnet in 158 of 184, missed measured ordered moments by 0.3 μB on average, and gave an order to 10 of 11 that really have none. Its competing phases and elements may have used any of our builds. Put on one zero, their energies agreed within 0.13 meV per atom in nine of ten, but about one magnetic run in fifty ended in another state."}, "notes": ["The moments are spins alone, and a site's is that within a sphere whose radius is about 0.4 of its atom's shortest bond.", "A label such as Ti1 counts that element's sites, in the structure's order.", "A U can give moments to a compound with one d electron that really has none, as it does the metal SrVO₃, and VO₂, whose ions really pair.", "With a U, an order of the d orbitals can distort a crystal far more than it really does."], "caution": "Some of these results are doubtful; see the notes after them.", "structure": {"cell": {"a": 7.729, "b": 7.733, "c": 14.009, "alpha": 89.83, "beta": 89.86, "gamma": 83.89}, "sites": [["Ti", "1a", 0, 0, 0], ["Ti", "1h", 0.5, 0.5, 0.5], ["Ti", "2i", 0.0367, 0.4325, 0.1492], ["Ti", "2i", 0.0674, 0.4622, 0.3498], ["Ti", "2i", 0.0735, 0.1861, 0.8139], ["Ti", "2i", 0.1762, 0.8318, 0.6544], ["Ti", "2i", 0.1847, 0.0721, 0.186], ["Ti", "2i", 0.2254, 0.2288, 0.4997], ["Ti", "2i", 0.2766, 0.2768, 0.9999], ["Ti", "2i", 0.3112, 0.4296, 0.6869], ["Ti", "2i", 0.329, 0.6729, 0.1576], ["Ti", "2i", 0.4286, 0.3138, 0.3126], ["Ti", "2i", 0.4351, 0.0356, 0.8483], ["Ti", "2i", 0.4609, 0.063, 0.648], ["O", "2i", 0.0085, 0.2511, 0.4148], ["O", "2i", 0.0254, 0.9761, 0.7446], ["O", "2i", 0.0483, 0.2223, 0.0788], ["O", "2i", 0.1063, 0.6283, 0.24], ["O", "2i", 0.1075, 0.3846, 0.5977], ["O", "2i", 0.1189, 0.3887, 0.9016], ["O", "2i", 0.1251, 0.6045, 0.7429], ["O", "2i", 0.1375, 0.8614, 0.1021], ["O", "2i", 0.1989, 0.3026, 0.2482], ["O", "2i", 0.2241, 0.0494, 0.9201], ["O", "2i", 0.2345, 0.01, 0.5785], ["O", "2i", 0.2488, 0.4943, 0.0823], ["O", "2i", 0.278, 0.4549, 0.4183], ["O", "2i", 0.3034, 0.1994, 0.749], ["O", "2i", 0.355, 0.6455, 0.6079], ["O", "2i", 0.3672, 0.8897, 0.2376], ["O", "2i", 0.3804, 0.1175, 0.4014], ["O", "2i", 0.3886, 0.1181, 0.0979], ["O", "2i", 0.391, 0.8706, 0.7442], ["O", "2i", 0.4458, 0.294, 0.5769], ["O", "2i", 0.4767, 0.5242, 0.2403], ["O", "2i", 0.4935, 0.2503, 0.9174]], "relaxed_in": "r²SCAN+U (U = 1.4 eV on Ti)", "starting_structure": "a calculated one from the Materials Project"}, "values": {"magnetic_order": "antiferromagnetic", "kind_of_order_is_decided_in_this_method": false, "net_moment_μB_per_formula_unit": 0.0, "site_moments_μB": {"Ti1": [0.65, -0.65], "Ti2": [0.67, -0.67], "Ti9": [0.61, -0.61], "Ti8": [0.57, -0.57], "Ti5": [0.57, -0.57], "Ti12": [0.58, -0.58], "Ti7": [0.56, -0.56], "Ti10": [0.58, -0.58], "Ti3": [0.06, -0.06], "Ti14": [0.56, -0.56], "Ti13": [0.06, -0.06], "O8": [0.03, -0.03]}, "list_of_orders": [{"order": "spins opposed in none of the Ti10–Ti12 pairs at 2.96 Å, all of the Ti5–Ti7 pairs at 2.97 Å, all of the Ti12–Ti14 pairs at 2.97 Å, all of the Ti14–Ti8 pairs at 2.98 Å, none of the Ti1–Ti7 pairs at 3.05 Å, all of the Ti14–Ti8 pairs at 3.75 Å, all of the Ti14–Ti5 pairs at 3.82 Å and all of the Ti14–Ti2 pairs at 4.01 Å", "energy_meV_per_magnetic_atom": -5.6}, {"order": "spins opposed in all of the Ti10–Ti12 pairs at 2.96 Å, none of the Ti5–Ti7 pairs at 2.97 Å, none of the Ti12–Ti14 pairs at 2.97 Å, all of the Ti14–Ti8 pairs at 2.98 Å, none of the Ti1–Ti7 pairs at 3.05 Å, all of the Ti14–Ti8 pairs at 3.75 Å, all of the Ti14–Ti5 pairs at 3.82 Å and all of the Ti14–Ti2 pairs at 4.01 Å", "energy_meV_per_magnetic_atom": -3.4}, {"order": "spins opposed in none of the Ti10–Ti12 pairs at 2.96 Å, none of the Ti5–Ti7 pairs at 2.97 Å, none of the Ti12–Ti14 pairs at 2.97 Å, all of the Ti14–Ti8 pairs at 2.98 Å, none of the Ti1–Ti7 pairs at 3.05 Å, all of the Ti14–Ti8 pairs at 3.75 Å, none of the Ti14–Ti5 pairs at 3.82 Å and none of the Ti14–Ti2 pairs at 4.01 Å", "energy_meV_per_magnetic_atom": -3.4}, {"order": "the ground state's order (spins opposed in all of the Ti10–Ti12 pairs at 2.96 Å, none of the Ti5–Ti7 pairs at 2.97 Å, none of the Ti12–Ti14 pairs at 2.97 Å, all of the Ti14–Ti8 pairs at 2.98 Å, all of the Ti1–Ti7 pairs at 3.05 Å, all of the Ti14–Ti8 pairs at 3.75 Å, none of the Ti14–Ti5 pairs at 3.82 Å and all of the Ti14–Ti2 pairs at 4.01 Å)", "energy_meV_per_magnetic_atom": -0.3}, {"order": "spins opposed in none of the Ti10–Ti12 pairs at 2.96 Å, none of the Ti5–Ti7 pairs at 2.97 Å, all of the Ti12–Ti14 pairs at 2.97 Å, all of the Ti14–Ti8 pairs at 2.98 Å, none of the Ti1–Ti7 pairs at 3.05 Å, all of the Ti14–Ti8 pairs at 3.75 Å, all of the Ti14–Ti5 pairs at 3.82 Å and all of the Ti14–Ti2 pairs at 4.01 Å", "energy_meV_per_magnetic_atom": 0}]}, "ground_state": {"method": "r²SCAN+U", "program": "dft", "energy_above_hull_meV_per_atom": 38}, "notes_on_the_results": {"notes": ["By their coarse meshes of k-points, the list's energies can be several meV off.", "The crystal's relaxation began in space group Cmce with 70 atoms in the primitive cell, and didn't keep that symmetry.", "The magnetic order is undecided, since the lowest states are too close to rank with confidence. One of them has a net moment of 4.0 μB per formula unit, and the values are for another. Spins are opposed in all of the Ti14–Ti8 pairs at 2.96 Å and in none of the Ti5–Ti7 pairs at 2.97 Å. The pairs that O bridges at over 140° are Ti–O–Ti at 3.75 Å (154°) and 4.00 Å (164°), all opposed.", "This is the lowest state found from 62 collinear starts. The list's distances and energies, per magnetic atom, are from rougher runs with fewer k-points, on the structure relaxed from parallel spins. With the two compared states relaxed and with the full k-points, this state lies 15.6 meV per magnetic atom below the state that parallel spins led to. The order that is lowest in the list ends 5.6 meV per magnetic atom above this one. Some spins of a parallel start turned over by themselves, so there is no relaxed parallel state to compare with. The list leaves out further states, from −2.4 up. The atoms that count as magnetic here are 62% of the Ti.", "This order ends lower than in the list, after a relaxation that shifts atoms by up to 0.09 Å.", "The electrons with a U may settle in several states, and this is the lowest that a search found in this cell. The orbitals with a U have less symmetry than the starting structure, and the atoms were free to follow."]}}